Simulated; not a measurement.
{"formula": "Sc2Mo3O12", "space_group": "Pbcn", "property": "surface energy and band edges", "of": {"face": "(1 0 0)", "termination": "O, with O at 0.90 Å and MoO at 1.28 Å beneath it as cut"}, "method": {"name": "r²SCAN on a slab, with HSE06 for the band edges that are marked so", "program": "dft", "known_error": "In our tests on ten faces, ionisation energies were on average 0.4 eV off in HSE06 and 0.8 in r²SCAN, and up to 1.1 and 1.7 too low (MgO), and seven faces' affinities 0.3 and 0.4 eV off on average, and up to 0.9 and 1.2; the surface energy is untested."}, "notes": ["The band edges are the crystal's own, and leave out the face's states in the gap.", "The cut breaks 4.3 Sc–O (2.07 Å) bonds per nm², for the two new faces together.", "The slab is bare and stoichiometric. A learned potential (PET-OMat) chose its cut and starting positions, from which r²SCAN relaxed it, with its middle held. A reconstruction may have been missed.", "The remaining notes are on the crystal's structure and ground state.", "In a wide-gap oxide of Ti, V, Nb, Ta, Mo or W, the gap in r²SCAN is typically 0 to 15% below the measured edge of absorption, by our tests."], "caution": "Some of these results are doubtful; see the notes after them.", "values": {"surface_energy_J_per_m2": 0.39, "ionisation_energy_eV": 8.57, "electron_affinity_eV": 4.52, "ionisation_energy_hse06_eV": 9.34, "electron_affinity_hse06_eV": 4.2, "gap_at_face_eV": 3.77, "filled_surface_states_above_valence_top_eV": 0.28, "tensile_surface_stress_averaged_over_directions_N_per_m": 0.6, "outer_atoms_move_out_from_slab_middle_A": {"O": -0.13}}, "structure": {"cell": {"a": 13.296, "b": 9.591, "c": 9.686}, "sites": [["Sc", "8d", 0.119, 0.2492, 0.0349], ["Mo", "4c", 0, 0.9753, 0.25], ["Mo", "8d", 0.1447, 0.3968, 0.3804], ["O", "8d", 0.0275, 0.3231, 0.4225], ["O", "8d", 0.0592, 0.13, 0.8749], ["O", "8d", 0.0909, 0.0824, 0.1706], ["O", "8d", 0.1402, 0.4216, 0.9074], ["O", "8d", 0.1709, 0.3638, 0.2049], ["O", "8d", 0.2386, 0.3226, 0.4859]], "relaxed_in": "r²SCAN", "starting_structure": "a calculated one from the Materials Project", "slab": {"atoms": 136, "thickness_A": 26.6, "surface_cell": {"a": 9.59, "b": 9.69, "gamma": 90.0}}}, "ground_state": {"method": "r²SCAN", "program": "dft", "energy_above_hull_meV_per_atom": 0, "magnetic_order": "none"}, "notes_on_the_results": {"notes": ["The surface stress isn't converged with thickness: a thinner slab gives 0.3 N/m."]}, "run_times": {"this_property": ["The learned potential PET-OMat, first guess at the structure, which DFT may not use (68 atoms): 12 s on 4 vCPUs (AMD EPYC).", "The learned potential PET-OMat, screening and relaxations of candidate slabs, 6 runs: from 10 s (at most 128 atoms) to 22 min (at most 200 atoms, 8 faces) on 16 vCPUs (AMD EPYC), summing to 42 min.", "r²SCAN relaxation in a fixed cell, 6 runs (4 k-points, cell with vacuum): from 62 s (68 atoms, 9 steps) to 7.9 min (204 atoms, 10 steps) on 16 vCPUs (AMD EPYC), summing to 25 min.", "r²SCAN single point, 11 runs: from 24 s (68 atoms, 18 k-points) to 6.2 min (204 atoms, 6 k-points, cell with vacuum) on 16 vCPUs (AMD EPYC), summing to 18 min.", "r²SCAN single point with band energies, 4 runs: from 17 s (68 atoms, 8 k-points, bands at 1 k-point) to 12 min (204 atoms, 6 k-points, bands at 14 k-points, cell with vacuum) on 16 vCPUs (AMD EPYC), summing to 20 min.", "r²SCAN single point with band energies (68 atoms, 4 k-points, bands at 1 k-point): 43 s on 4 vCPUs (AMD EPYC).", "HSE06 single point with band energies (68 atoms, 4 k-points, bands at 4 k-points): 69 s on 32 vCPUs (AMD EPYC).", "HSE06 single point (68 atoms, 4 k-points, cell with vacuum): 56 min on 16 vCPUs (AMD EPYC).", "HSE06 single point (136 atoms, 2 k-points, cell with vacuum): 42 min on 32 vCPUs (AMD EPYC).", "Together these used 66 vCPU-hours.", "These runs were for 3 cuts of its faces together."]}}